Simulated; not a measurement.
{"formula": "La4NS3Cl3", "space_group": "P6_3mc", "property": "phonon spectrum", "method": {"name": "harmonic phonons by finite displacements in r²SCAN", "program": "The DFT code for the forces and phonopy 4.13 for the interpolation, with our own scripts for the force constants and sums", "known_error": "In our tests of r²SCAN on insulators without moments, the highest optical frequency at Γ, without any longitudinal shift, was typically 1.3% from the measured one (91 crystals) and the entropy at 298 K 1.2% (62), with nine in ten within about 6 and 4%, but one soft polar mode was 30% too low."}, "notes": ["The force constants are from frozen waves at 4 distinct wavevectors, on a superlattice that is at least 14 Å across.", "The LO–TO splitting is from Born charges and ε∞ found by perturbation theory with r²SCAN.", "The optical frequencies at Γ are without the shift of the longitudinal modes.", "The sums over the modes are given whether or not the crystal survives to each temperature, and leave out anharmonicity and thermal expansion.", "An instability between the calculated wavevectors could be missed, as could a weak one to a uniform strain.", "The Debye temperature is that of a Debye spectrum with the same mean frequency, and can lie far from the usual one, which rests on the sound waves.", "The dispersion's lines are in the reciprocal axes of the conventional cell, and run from Γ up to the wave that doubles the primitive cell. A point with * is interpolated, which is least sure for the lowest branches, and can make a real mode imaginary. At ζ = 0 the longitudinal modes have their shift for that direction.", "The remaining notes are on the crystal's structure and ground state.", "The gap in r²SCAN is typically 20 to 30% too narrow, by our tests."], "structure": {"cell": {"a": 9.456, "c": 7.032}, "sites": [["La", "2b", "1/3", "2/3", 0], ["La", "6c", 0.2011, 0.7989, 0.4583], ["N", "2b", "1/3", "2/3", 0.3443], ["S", "6c", 0.4685, 0.5315, 0.7392], ["Cl", "6c", 0.1312, 0.8688, 0.0673]], "relaxed_in": "r²SCAN", "starting_structure": "a calculated one from the Materials Project"}, "values": {"has_imaginary_modes": false, "highest_frequency_cm-1": 505, "optical_frequencies_at_gamma_cm-1": [45, 45, 59, 71, 71, 73, 73, 82, 82, 84, 84, 86, 86, 88, 88, 97, 97, 105, 110, 127, 127, 131, 131, 138, 141, 155, 155, 157, 158, 158, 164, 167, 171, 180, 180, 180, 181, 181, 188, 197, 197, 202, 202, 210, 211, 211, 220, 223, 223, 227, 227, 228, 228, 252, 252, 252, 266, 405, 409, 464, 464, 472, 472], "highest_longitudinal_frequency_at_gamma_cm-1": 505, "frequencies_at_zone_boundary_cm-1": {"M": [32, 32, 33, 44, 60, 62, 62, 68, 72, 76, 77, 80, 83, 84, 87, 88, 92, 98, 100, 104, 110, 113, 118, 121, 129, 131, 143, 149, 151, 153, 156, 164, 164, 166, 171, 174, 179, 180, 181, 184, 185, 187, 192, 193, 198, 202, 206, 208, 214, 215, 222, 223, 230, 236, 236, 250, 250, 253, 270, 272, 405, 406, 457, 474, 482, 503], "L": [35, 35, 39, 39, 62, 62, 68, 68, 70, 70, 78, 78, 82, 82, 94, 94, 107, 107, 109, 109, 111, 111, 116, 116, 117, 117, 134, 134, 156, 156, 160, 160, 167, 167, 169, 169, 184, 184, 184, 184, 192, 192, 194, 194, 201, 201, 210, 210, 211, 211, 221, 221, 230, 230, 232, 232, 236, 236, 285, 285, 426, 426, 467, 467, 480, 480], "A": [36, 36, 36, 36, 59, 59, 59, 59, 65, 65, 80, 80, 80, 80, 88, 88, 98, 98, 98, 98, 108, 108, 124, 124, 134, 134, 134, 134, 152, 152, 158, 158, 158, 158, 171, 171, 186, 186, 186, 186, 199, 199, 199, 199, 200, 200, 213, 213, 220, 220, 220, 220, 225, 225, 236, 236, 236, 236, 282, 282, 440, 440, 466, 466, 466, 466]}, "dispersion_cm-1": {"(ζ, 0, 0)": {"ζ = 0": [0, 0, 0, 45, 45, 59, 71, 71, 73, 75, 82, 82, 84, 86, 86, 87, 88, 88, 97, 98, 105, 110, 127, 127, 131, 133, 138, 141, 155, 155, 157, 158, 158, 164, 167, 171, 180, 180, 181, 181, 188, 197, 197, 201, 202, 210, 211, 211, 220, 223, 223, 227, 227, 228, 228, 249, 252, 252, 266, 270, 405, 409, 464, 472, 472, 505], "ζ = 1/4*": [19, 20, 41, 42, 49, 60, 63, 70, 72, 73, 80, 82, 83, 83, 88, 88, 90, 94, 97, 100, 108, 109, 124, 126, 130, 132, 141, 150, 151, 155, 155, 157, 160, 168, 169, 172, 179, 180, 181, 183, 185, 195, 195, 199, 200, 203, 209, 212, 212, 220, 224, 225, 229, 232, 232, 250, 251, 252, 268, 271, 405, 408, 460, 473, 477, 504], "ζ = 1/2": [32, 32, 33, 44, 60, 62, 62, 68, 72, 76, 77, 80, 83, 84, 87, 88, 92, 98, 100, 104, 110, 113, 118, 121, 129, 131, 143, 149, 151, 153, 156, 164, 164, 166, 171, 174, 179, 180, 181, 184, 185, 187, 192, 193, 198, 202, 206, 208, 214, 215, 222, 223, 230, 236, 236, 250, 250, 253, 270, 272, 405, 406, 457, 474, 482, 503]}, "(ζ, ζ, 0)": {"ζ = 0": [0, 0, 0, 45, 45, 59, 71, 71, 73, 75, 82, 82, 84, 86, 86, 87, 88, 88, 97, 98, 105, 110, 127, 127, 131, 133, 138, 141, 155, 155, 157, 158, 158, 164, 167, 171, 180, 180, 181, 181, 188, 197, 197, 201, 202, 210, 211, 211, 220, 223, 223, 227, 227, 228, 228, 249, 252, 252, 266, 270, 405, 409, 464, 472, 472, 505], "ζ = 1/3*": [37, 37, 41, 46, 54, 54, 66, 66, 70, 80, 80, 82, 82, 82, 86, 86, 88, 101, 101, 101, 111, 113, 119, 119, 132, 134, 144, 144, 152, 152, 158, 166, 166, 169, 173, 173, 179, 179, 180, 184, 184, 187, 188, 188, 197, 201, 210, 211, 211, 214, 221, 221, 233, 233, 238, 249, 251, 251, 271, 271, 406, 406, 459, 477, 477, 503], "ζ = 1/2": [32, 32, 33, 44, 60, 62, 62, 68, 72, 76, 77, 80, 83, 84, 87, 88, 92, 98, 100, 104, 110, 113, 118, 121, 129, 131, 143, 149, 151, 153, 156, 164, 164, 166, 171, 174, 179, 180, 181, 184, 185, 187, 192, 193, 198, 202, 206, 208, 214, 215, 222, 223, 230, 236, 236, 250, 250, 253, 270, 272, 405, 406, 457, 474, 482, 503]}, "(0, 0, ζ)": {"ζ = 0": [0, 0, 0, 45, 45, 59, 71, 71, 73, 73, 82, 82, 84, 84, 86, 86, 88, 88, 97, 97, 105, 116, 127, 127, 131, 131, 140, 141, 155, 155, 157, 158, 158, 164, 170, 171, 180, 180, 181, 181, 188, 197, 197, 202, 202, 209, 211, 211, 220, 223, 223, 227, 227, 227, 228, 252, 252, 252, 266, 273, 409, 462, 464, 464, 472, 472], "ζ = 1/4*": [22, 22, 44, 44, 55, 60, 63, 63, 69, 70, 70, 75, 79, 79, 85, 85, 91, 91, 103, 103, 107, 113, 132, 132, 132, 132, 133, 144, 146, 155, 155, 159, 159, 160, 170, 171, 182, 182, 186, 186, 190, 196, 196, 201, 201, 208, 213, 213, 218, 222, 223, 223, 228, 229, 229, 230, 247, 247, 277, 279, 420, 456, 464, 464, 470, 470], "ζ = 1/2": [36, 36, 36, 36, 59, 59, 59, 59, 65, 65, 80, 80, 80, 80, 88, 88, 98, 98, 98, 98, 108, 108, 124, 124, 134, 134, 134, 134, 152, 152, 158, 158, 158, 158, 171, 171, 186, 186, 186, 186, 199, 199, 199, 199, 200, 200, 213, 213, 220, 220, 220, 220, 225, 225, 236, 236, 236, 236, 282, 282, 440, 440, 466, 466, 466, 466]}}, "density_of_states": {"bin_width_cm-1": 40, "percent_of_modes": [4, 14, 17, 14, 19, 18, 4, 2, 0, 0, 3, 5, 1]}, "mean_frequency_cm-1": 176, "mean_frequency_by_element_cm-1": {"La": 112, "N": 432, "S": 203, "Cl": 150}, "debye_temperature_of_the_mean_frequency_K": 338, "widest_gap_cm-1": 120, "branch_groups": [{"branches": 58, "range_cm-1": [0, 253], "kinetic_energy_percent": {"La": 41, "Cl": 30, "S": 28}}, {"branches": 2, "range_cm-1": [266, 285], "kinetic_energy_percent": {"S": 70, "La": 15, "Cl": 14}}, {"branches": 6, "range_cm-1": [405, 505], "kinetic_energy_percent": {"N": 91}}], "zero_point_energy_meV_per_atom": 32.8, "vibrational_free_energy_meV_per_atom": {"50 K": 32, "100 K": 28, "200 K": 7, "298 K": -24, "600 K": -161, "1000 K": -402}, "vibrational_entropy_J_per_K_mol_atoms": {"50 K": 4.5, "100 K": 12.7, "200 K": 25.7, "298 K": 34.6, "600 K": 51.3, "1000 K": 63.9}, "isochoric_heat_capacity_J_per_K_mol_atoms": {"50 K": 7.9, "100 K": 15.6, "200 K": 21.3, "298 K": 23.1, "600 K": 24.4, "1000 K": 24.8}, "isochoric_specific_heat_at_298_K_J_per_g_K": 0.329, "mean_on_site_force_constant_N_per_m": {"La": 135, "N": 160, "S": 85, "Cl": 54}, "rms_displacement_along_one_axis_at_298_K_Å": {"La": 0.104, "N": 0.091, "S": 0.111, "Cl": 0.134}, "rms_displacement_along_one_axis_at_0_K_Å": {"La": 0.038, "N": 0.057, "S": 0.055, "Cl": 0.062}, "rms_displacement_by_axis_at_298_K_Å": {"La": {"c": 0.099, "perpendicular to c": 0.106}, "N": {"c": 0.093, "perpendicular to c": 0.091}, "S": {"c": 0.104, "perpendicular to c": 0.115}, "Cl": {"c": 0.137, "perpendicular to c": 0.132}}}, "ground_state": {"method": "r²SCAN", "program": "dft", "energy_above_hull_meV_per_atom": 0, "magnetic_order": "none"}, "notes_on_the_results": {"notes": ["The zone's boundary is listed only where a wave doubles the cell. The softest mode there has 74% of its kinetic energy on La, 14% on S and 11% on Cl. La moves furthest."]}, "run_times": {"this_property": ["r²SCAN single point (22 atoms, 48 k-points): 31 s on 4 vCPUs (AMD EPYC).", "r²SCAN single point, 62 runs: from 19 s (22 atoms, 48 k-points) to 50 s (44 atoms, 24 k-points) on 16 vCPUs (AMD EPYC), summing to 40 min.", "r²SCAN DFPT permittivity and Born charges with their ground state (22 atoms, 36 k-points, further k-points of its own for the field's response): 24 s on 16 vCPUs (AMD EPYC).", "phonopy, phonon spectrum and thermal properties from given force constants (22 atoms): 3 s on 4 vCPUs (AMD EPYC).", "phonopy, phonon density of states from given force constants (22 atoms): 2 s on 4 vCPUs (AMD EPYC).", "phonopy, phonon dispersion from given force constants (22 atoms): 1 s on 4 vCPUs (AMD EPYC).", "Together these used 11 vCPU-hours."]}}